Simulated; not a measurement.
{"formula": "AgHg3SbO6", "space_group": "R-3c", "property": "orbital make-up of the electronic states", "method": {"name": "r²SCAN, with Löwdin's projections of the states", "program": "our DFT code", "known_error": "In our tests on 61 crystals, our DFT code and VASP agreed within 0.05 eV on a centre and 1 point on a share nine times in ten, but another choice of orbitals often changes a share by 10 to 60% of itself, and typically moves a centre by 0.1 eV, or by 0.3 for an early metal's d and 0.7 for a metal's p."}, "notes": ["Our DFT code projects the states on free atoms' orbitals, made orthogonal by Löwdin's method, and our own script averages over energy, so counts and shares are approximate.", "A shell's centre is the mean energy of the middle 80% of its filled states, over all its element's atoms, and its marks are the means around their 10% and 90% points. Its count includes its share of the bonds, so a formally empty shell has one too.", "What a shell has below the lowest energy that is counted, as in the 2s bands of N, O and F, is left out, so its count can be short.", "Energies are from the valence-band top, and states are counted down to −12 eV, or −17 for Hg 5d and Sb 5s. A shell may have gaps between its marks, so its centre is a mean and needn't be a level. Weight in a distant band can pull a mark far out, and the centre too.", "The shares of the highest filled and the lowest empty state are means over any states that are degenerate with them. Those within 0.3 eV can differ, since a flatter band nearby can outweigh that state.", "These states are calculated without spin–orbit coupling, which would split Hg 5d and Sb 5p.", "The remaining notes are on the crystal's structure and ground state.", "r²SCAN puts Cu's and Ag's filled d levels too high, so such a compound's gap is typically 0.8 to 1.5 eV too narrow, and can close."], "caution": "Some of these results are doubtful; see the notes after them.", "structure": {"cell": {"a": 9.655, "c": 12.609}, "sites": [["Ag", "6a", 0, 0, 0.25], ["Hg", "18e", 0.3427, 0, 0.25], ["Sb", "6b", 0, 0, 0], ["O", "36f", 0.0914, 0.193, 0.4062]], "relaxed_in": "r²SCAN", "starting_structure": "a measured one from the Crystallography Open Database"}, "values": {"filled_shells": {"Ag 4d": {"electrons_per_atom": 9.9, "centre_eV": -1.75, "lower_mark_eV": -3.1, "upper_mark_eV": -0.3}, "Hg 5d": {"electrons_per_atom": 9.7, "centre_eV": -5.83, "lower_mark_eV": -6.9, "upper_mark_eV": -3.7}, "Sb 5s": {"electrons_per_atom": 0.7, "centre_eV": -8.33, "lower_mark_eV": -9.1, "upper_mark_eV": -5.2}, "Sb 5p": {"electrons_per_atom": 1.1, "centre_eV": -5.05, "lower_mark_eV": -7.4, "upper_mark_eV": -2.7}, "O 2p": {"electrons_per_atom": 5.1, "centre_eV": -3.0, "lower_mark_eV": -6.7, "upper_mark_eV": -0.9}}, "shares_within_0.3_eV_of_the_valence_band_top_percent": {"O 2p": 55, "Ag 4d": 39, "Hg 5d": 4, "the rest": 3}, "shares_within_0.3_eV_of_the_conduction_band_bottom_percent": {"O 2p": 37, "Hg 5d": 15, "Sb 5s": 6, "Ag 4d": 1, "the rest": 41}, "shares_of_the_highest_filled_state_percent": {"O 2p": 64, "Ag 4d": 28, "Hg 5d": 5, "the rest": 3}, "shares_of_the_lowest_empty_state_percent": {"O 2p": 39, "Hg 5d": 17, "Sb 5s": 6, "the rest": 37}}, "ground_state": {"method": "r²SCAN", "program": "our DFT code", "energy_above_hull_meV_per_atom": 16, "magnetic_order": "none"}, "notes_on_the_results": {"notes": ["The rest of the states lies in shells that aren't named, such as most elements' outer s, or in no orbital, as between the atoms. At the conduction-band bottom it is so large that the named shells are a poor description. Most metals' empty p shells aren't projected on, so their neighbours' counts and shares take in part of that weight."]}, "run_times": {"this_property": ["Our DFT code, r²SCAN single point with density of states (22 atoms, 4×4×4 k-mesh, 8×8×8 k-mesh for the density of states): 26 s on 16 vCPUs (AMD EPYC)."]}}